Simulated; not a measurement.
{"formula": "Ca2Zn4Ga3Ge", "space_group": "P-4m2", "property": "optical response and colour of a metal", "method": {"name": "r²SCAN", "program": "dft", "known_error": "In our tests on 21 metals, its reflectance near 633 nm missed the measured one by 4 percentage points in the median, but by 19 to 28 in copper, TiN and AuAl₂, and in an earlier test by 38 in VN."}, "notes": ["The spectrum is that of independent particles, without local fields or spin–orbit coupling. The free electrons' damping isn't calculated, but taken as 0.1 eV. The transitions between bands are smeared by 0.1 eV, and their lifetimes, which would smooth peaks and dips, are left out.", "A reflectance is a flat surface's at normal incidence, and the colour is that of its mirror reflection in daylight. They and ε are means over polarisations. The film is free-standing and has that mean ε, and the sunlight is AM1.5G. The sphere is far smaller than the wavelength, and a value for a range is a mean over photon energy. The dip is the lowest clear local minimum from 390 to 750 nm, and its place is only rough.", "The lowest plasmon is taken as the first energy at which ε₁ rises through zero with an ε₂ under 2, or under 5 if that zero is sharp. The strongest peak of energy loss can lie far higher. Over 8 eV ε₁ often grazes zero, so the plasmon can be many eV wide, and another zero could have counted. Its energy hasn't been tested against measurement."], "structure": {"cell": {"a": 4.166, "c": 10.896}, "sites": [["Ca", "2g", 0, 0.5, 0.2457], ["Zn", "1a", 0, 0, 0], ["Zn", "1b", 0.5, 0.5, 0], ["Zn", "2g", 0, 0.5, 0.6405], ["Ga", "1c", 0.5, 0.5, 0.5], ["Ga", "2g", 0, 0.5, 0.8652], ["Ge", "1d", 0, 0, 0.5]], "relaxed_in": "r²SCAN", "starting_structure": "a calculated one from the Alexandria database"}, "values": {"unscreened_plasma_energy_of_free_electrons_eV": 5.66, "least_unscreened_plasma_energy_over_polarisations_eV": 4.44, "polarisation_of_plasmon_and_onset": "across c", "lowest_plasmon_eV": 13.13, "interband_onset_eV": null, "reflectance_percent": {"450 nm": 54, "550 nm": 54, "633 nm": 55, "650 nm": 56}, "permittivity_at_633_nm": {"ε1": -1.2, "ε2": 18}, "dip_in_reflectance": {"wavelength_nm": 570, "reflectance_percent": 53}, "interband_ε2": {"0.5 eV": 48, "0.75 eV": 30, "1 eV": 19, "1.25 eV": 12, "1.5 eV": 19, "2 eV": 17, "3 eV": 18, "5 eV": 5.7}, "plasmonic_quality_−ε1/ε2_at_633_nm": 0.07, "colour_CIELAB": {"L*": 79, "a*": -1, "b*": 1, "C*": 1}, "sunlight_absorbed_by_an_opaque_piece_percent": 37, "daylight_through_a_10_nm_film_percent": 23, "width_of_hyperbolic_range_eV": 0.0, "absorption_of_a_small_sphere_in_water_um2_per_um3": {"400 to 700 nm": 14, "700 to 1350 nm": 6.3}, "mean_interband_ε2_from_800_to_2500_nm": 23}, "ground_state": {"method": "r²SCAN", "program": "dft", "energy_above_hull_meV_per_atom": 48, "magnetic_order": "none"}, "notes_on_the_results": {"notes": ["The free electrons' plasma energy is 5.66 eV (6.2 across c and 4.4 along c). The plasmon is given for light polarised across c, where the crystal conducts best. With the transitions between bands, the lowest plasmon lies at 13.13 eV, where that polarisation's ε₁ rises through zero and ε₂, with the free electrons' part, is 0.35.", "Up to 8 eV, the mean ε₂ of the transitions between bands has a local peak of 22 at 1.6 eV. For light polarised across c, the ε₂ of the transitions between bands is already over 1 at 0.3 eV, the lowest energy that is looked at, so no onset is given. A clear window, in which it stays under 1 just above the plasmon, is looked for only where the plasmon lies under 5 eV.", "At 633 nm, by axis, ε is −5.8 + 17i across c and 8.0 + 20i along c. Depending on the polarisation, it reflects 59% across c and 49% along c, a contrast of 9 points by the unrounded values.", "Between 0.5 and 5 eV, a small sphere of it in water absorbs with its most prominent peak at 1.36 eV, where its cross-section for each volume is 11 μm² per μm³ and ε is −2.1 + 9.0i for the polarisation that absorbs most. By 5 eV that cross-section has risen further, to 82. The sphere's plasmon needs ε₁ near −3.5 and a small ε₂.", "From 1.41 eV to 2.45 eV, ε₁ is negative for one polarisation and positive for another. But to count as hyperbolic it has to be larger in size than ε₂ in both, and no such range is 0.05 eV wide. Within that stretch it comes nearest at 1.76 eV, where ε is −11 + 21i across c and 7.8 + 16i along c."]}, "run_times": {"this_property": ["r²SCAN single point with independent-particle optics (10 atoms, 324 k-points, 162-point k-mesh for the optics, 128 bands, k·p interpolation between the k-points): 1.7 min on 4 vCPUs (AMD EPYC)."]}}